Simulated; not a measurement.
{"formula": "NiP2", "space_group": "C2/c", "property": "an insulator's gap by self-consistent GW, the same whatever the starting functional", "method": {"name": "QSGW, starting from the crystal as relaxed in r²SCAN", "program": "VASP 6.6.1; our DFT code", "as_run": ["QSGW, by VASP on top of our DFT code's G₀W₀, on the structure that r²SCAN relaxed in our DFT code, without spin–orbit coupling or phonons. Starting from HSE06, the levels and orbitals are iterated in both G and the screening."], "in_general": "Quasiparticle self-consistent GW iterates the levels and orbitals until they reproduce themselves, so it doesn't depend on the starting functional. Its screening lacks the attraction between electrons and holes and is too weak, so its gaps were 0.55 eV wider than measured ones on average over 154 crystals (Großmann and colleagues, 2025). Spin–orbit coupling and phonons, which both narrow gaps, are left out. Our DFT code calculates the first step and VASP the further cycles. Our own scripts extrapolate the first step in plane waves and k-points, add the cycles' change, corrected for their coarse mesh, and interpolate onto denser bands."}, "notes": ["QSGW, by VASP on top of our DFT code's G₀W₀, on the structure that r²SCAN relaxed in our DFT code, without spin–orbit coupling or phonons. Starting from HSE06, the levels and orbitals are iterated in both G and the screening."], "values": {"band_gap_by_QSGW_in_eV": null, "least_direct_gap_by_QSGW_in_eV": null}, "structure": {"cell": {"a": 6.472, "b": 5.574, "c": 5.596, "beta": 119.16}, "sites": [["Ni", "4c", 0.25, 0.25, 0], ["P", "8f", 0.1953, 0.115, 0.3332]], "relaxed_in": "r²SCAN", "starting_structure": "a measured one from the Crystallography Open Database"}, "notes_on_the_results": {"notes": ["Band gap by QSGW: not settled. It is roughly 0.9 eV, but the error is too large to count it.", "Between the two edge states HSE06 gives a gap of 1.37 eV, one step of GW from it gives 0.61 and QSGW gives 0.90.", "If the gap lies between d levels of Ni, it is among the least sure in GW, and two starts can differ by over 0.5 eV. "], "on_the_method": {"caveats": ["The numerical error is about ±0.35 eV, its largest part from interpolating between the mesh's k-points."]}}, "run_times": {"this_calculation": ["Our DFT code, G₀W₀@HSE06 quasiparticle energies with their ground state, 2 runs (6 atoms, 228 bands, 100 eV screening cutoff): 10 s (2×2×2 k-mesh) and 45 s (75 k-points) on 4 vCPUs (Intel Xeon).", "Our DFT code, G₀W₀@HSE06 quasiparticle energies with their ground state, 4 runs (6 atoms): from 13 s (2×2×2 k-mesh, 867 bands, 260 eV screening cutoff) to 70 s (2×2×2 k-mesh, 1,629 bands, 400 eV screening cutoff) on 16 vCPUs, summing to 2.5 min.", "Our DFT code, G₀W₀@HSE06 quasiparticle energies with their ground state (6 atoms, 288 k-points, 228 bands, 100 eV screening cutoff): 38 s on 60 vCPUs (AMD EPYC).", "Our DFT code, r²SCAN single point with band energies, 2 runs (6 atoms, 240 k-points): 9 s (bands at 56 k-points) and 9 s (bands at 77 k-points) on 4 vCPUs (Intel Xeon)."]}}